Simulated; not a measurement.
{"formula": "LaOCl", "space_group": "P4/nmm", "property": "relaxed structure and ground state", "method": {"name": "BLYP", "program": "dft", "in_general": "The crystal is relaxed with density functional theory in a plane-wave PAW code, using BLYP, a GGA functional, with spin. DFT starts from a learned potential's guess (PET-MAD or PET-OMat) where that lies near the starting structure, and from the starting structure too where the guess goes far. A few collinear magnetic orders are tried wherever a moment survives, and the relaxation keeps the starting symmetry unless such an order lowers it. All this is at 0 K, for perfectly ordered crystals, without zero-point energy, spin–orbit coupling, a Hubbard U or long-range dispersion forces."}, "values": {"volume_Å3_per_atom": 20.92, "density_g_per_cm3": 5.04, "formation_energy_eV_per_atom": -3.261, "band_gap_eV": 4.08, "least_direct_gap_eV": 4.08, "magnetic_order": "none"}, "structure": {"origin_choice": 2, "cell": {"a": 4.19, "c": 7.148}, "sites": [["La", "2c", 0.25, 0.25, 0.1711], ["O", "2a", 0.75, 0.25, 0], ["Cl", "2c", 0.25, 0.25, 0.6311]], "relaxed_in": "BLYP", "starting_structure": "a measured one from the Crystallography Open Database", "before_relaxation": {"space_group": "P4/nmm", "origin_choice": 2, "cell": {"a": 4.12, "c": 6.883}, "sites": [["La", "2c", 0.25, 0.25, 0.1756], ["O", "2a", 0.75, 0.25, 0], ["Cl", "2c", 0.25, 0.25, 0.6299]]}}, "measured": ["Measured at 293 K: a = 4.120 Å and c = 6.883 Å (Maslen et al., Acta Crystallographica B, 1996; COD 2101549). The relaxed volume is 7.4% larger. In the measured cell, the relaxed fractional coordinates put every atom within 0.04 Å of its measured place."], "notes_on_the_results": {"notes": ["Relaxed LaOCl: space group P4/nmm, 6 atoms in the primitive cell, 20.92 Å³ per atom, 5.04 g/cm³", "Neighbours: La has 4 O at 2.43 Å and 5 Cl (4 at 3.28 and 1 at 3.29 Å) [1 more Cl at 3.86 Å]. O has 4 La at 2.43 Å. Cl has 5 La (4 at 3.28 and 1 at 3.29 Å). The shortest La–La distance is 3.84 Å.", "Formation energy: −3.261 eV per atom, from double hcp La (space group P6_3/mmc), O₂ molecules and Cl₂ molecules.", "Magnetism: no moments survive from a start with parallel spins.", "Band gap (BLYP): 4.08 eV, direct, at Γ."]}, "run_times": {"this_calculation": ["BLYP single point, 2 runs (6 atoms): 3 s (72 k-points, spin-polarised) and 6 s (294 k-points) on 4 vCPUs (AMD EPYC).", "BLYP relaxation (6 atoms, 72 k-points, 8 steps): 5 s on 4 vCPUs (AMD EPYC).", "BLYP single point with band energies, 2 runs (6 atoms, 64 k-points): 3 s (bands at 3 k-points) and 4 s (bands at 66 k-points) on 4 vCPUs (AMD EPYC).", "Together these used 84 vCPU-seconds."]}}